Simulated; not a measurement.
{"series": "Sb on Ge's site in different crystals", "what_changes": "the host, in order of its band gap", "about": "These values are gathered from the members' own records, and the series may have further members that aren't given here. A pair of members is compared in the methods that have both. The methods disagree on it if two put it in opposite orders, each by more than any stated margin, and it's otherwise too close to tell if one is within that margin. Signs are counted likewise. A percentage is null where the mean size is within the margin. Agreement between methods doesn't show that they're right.", "quantities": [{"quantity": "the donor level, at which it stops being positive, in eV below the conduction-band bottom", "methods_and_checks": ["Each member is one guest atom in a supercell at one k-point, corrected for the cell's size, and usually by a larger cell in r²SCAN, which in narrow gaps has four. With VASP its structures were searched for in PBEsol and relaxed in r²SCAN, with rVV10 where that is named. The hybrids HSE06 and DD-RSH-CAM, in our DFT code, start mainly from those and from each other's, and r²SCAN's levels are set against HSE06's band edges, so the three aren't independent. Spin–orbit coupling is left out. Where an element has several sites, members may be on different ones. A value that isn't settled is left out, and the members' own records have further doubts. On 104 measured levels r²SCAN was 14% of the gap off on average, which passed our mark. It missed on 3d metals on a site and in Ge. On 105 measured levels HSE06 was 13% of the gap off on average, which passed our mark. It missed on 3d metals on a site, on interstitials and in Ge. On 98 measured levels DD-RSH-CAM was 16% of the gap off on average, which passed our mark. It missed on 3d metals on a site, on interstitials, in Ge, on single acceptors, on interstitial hydrogen and on 3d metals. The tests of the method as it's run here weren't blind: the calculation, and our rules for which values count, were refined after results on those cases had been seen, though nothing was fitted to them. In earlier blind tests against measurement, all three passed our mark on hydrogen and missed it on single donors, and r²SCAN passed it on 3d metals and missed it on single acceptors. A level in the gap is never negative, so the tally of signs says nothing here."], "members": [{"member": "Ge (Fd-3m)", "note": "A hydrogen-like model gives it in each method.", "r²SCAN": 0.0, "HSE06": 0.0, "DD-RSH-CAM": 0.0}, {"member": "GeTe (R3m)", "note": "A hydrogen-like model gives it in each method.", "r²SCAN+rVV10": 0.0, "HSE06": 0.0, "DD-RSH-CAM": 0.0}, {"member": "GeSi3 (P-4m2)", "note": "A hydrogen-like model gives it in each method.", "r²SCAN": 0.03, "HSE06": 0.03, "DD-RSH-CAM": 0.03}, {"member": "GeSi (F-43m)", "note": "A hydrogen-like model gives it in each method.", "r²SCAN": 0.02, "HSE06": 0.02, "DD-RSH-CAM": 0.02}, {"member": "GeSe (Pnma)", "note": "It is (+1/−1) in each method.", "r²SCAN+rVV10": 0.25, "HSE06": 0.24, "DD-RSH-CAM": 0.2}, {"member": "Ge4Se3S (P-1)", "note": "It is (+1/−1) in each method.", "r²SCAN+rVV10": 0.35, "HSE06": 0.32, "DD-RSH-CAM": 0.29}, {"member": "Ge4SeS3 (P-1)", "note": "It is (+1/−1) in each method.", "r²SCAN+rVV10": 0.44, "HSE06": 0.42, "DD-RSH-CAM": 0.38}, {"member": "GeSe2 (I-42d)", "r²SCAN+rVV10": 1.32, "HSE06": 1.24, "DD-RSH-CAM": 1.42}, {"member": "GeO2 (P4_2/mnm)", "note": "A hydrogen-like model gives it in each method.", "r²SCAN": 0.02, "HSE06": 0.02, "DD-RSH-CAM": 0.02}, {"member": "GeO2 (P3_121)", "note": "It is (+1/−1) in each method.", "r²SCAN": 1.65, "HSE06": 1.73, "DD-RSH-CAM": 2.74}], "agreement": {"margin": 0.05, "all methods": {"on_each_member's_sign": {"agree": 5, "disagree": 0, "too_close_to_tell": 5}, "on_each_pair's_order": {"agree": 35, "disagree": 0, "too_close_to_tell": 10}}, "DD-RSH-CAM against HSE06": {"on_each_member's_sign": {"agree": 5, "disagree": 0, "too_close_to_tell": 5}, "on_each_pair's_order": {"agree": 35, "disagree": 0, "too_close_to_tell": 10}, "mean_difference": 0.108, "mean_absolute_difference_as_percent_of_the_mean_size": 32.3, "mean_absolute_difference_in_changes_between_members_as_percent_of_their_mean_size": 40.7}, "r²SCAN against HSE06": {"on_each_member's_sign": {"agree": 1, "disagree": 0, "too_close_to_tell": 4}, "on_each_pair's_order": {"agree": 4, "disagree": 0, "too_close_to_tell": 6}, "mean_difference": -0.016, "mean_absolute_difference_as_percent_of_the_mean_size": 4.4, "mean_absolute_difference_in_changes_between_members_as_percent_of_their_mean_size": 4.6}, "r²SCAN+rVV10 against HSE06": {"on_each_member's_sign": {"agree": 4, "disagree": 0, "too_close_to_tell": 1}, "on_each_pair's_order": {"agree": 10, "disagree": 0}, "mean_difference": 0.028, "mean_absolute_difference_as_percent_of_the_mean_size": 6.3, "mean_absolute_difference_in_changes_between_members_as_percent_of_their_mean_size": 6.8}}}, {"quantity": "the acceptor level, at which it turns negative, in eV above the valence-band top", "methods_and_checks": ["Each member is one guest atom in a supercell at one k-point, corrected for the cell's size, and usually by a larger cell in r²SCAN, which in narrow gaps has four. With VASP its structures were searched for in PBEsol and relaxed in r²SCAN, with rVV10 where that is named. The hybrids HSE06 and DD-RSH-CAM, in our DFT code, start mainly from those and from each other's, and r²SCAN's levels are set against HSE06's band edges, so the three aren't independent. Spin–orbit coupling is left out. Where an element has several sites, members may be on different ones. A value that isn't settled is left out, and the members' own records have further doubts. On 104 measured levels r²SCAN was 14% of the gap off on average, which passed our mark. It missed on 3d metals on a site and in Ge. On 105 measured levels HSE06 was 13% of the gap off on average, which passed our mark. It missed on 3d metals on a site, on interstitials and in Ge. On 98 measured levels DD-RSH-CAM was 16% of the gap off on average, which passed our mark. It missed on 3d metals on a site, on interstitials, in Ge, on single acceptors, on interstitial hydrogen and on 3d metals. The tests of the method as it's run here weren't blind: the calculation, and our rules for which values count, were refined after results on those cases had been seen, though nothing was fitted to them. In earlier blind tests against measurement, all three passed our mark on hydrogen and missed it on single donors, and r²SCAN passed it on 3d metals and missed it on single acceptors. A level in the gap is never negative, so the tally of signs says nothing here."], "members": [{"member": "Ge (Fd-3m)", "note": "None was found in each method."}, {"member": "GeTe (R3m)", "note": "None is counted, though there may be one, in each method."}, {"member": "GeSi3 (P-4m2)", "note": "None is counted, though there may be one, in each method."}, {"member": "GeSi (F-43m)", "note": "None is counted, though there may be one, in each method."}, {"member": "GeSe (Pnma)", "note": "It is (+1/−1) in each method.", "r²SCAN+rVV10": 1.1, "HSE06": 1.13, "DD-RSH-CAM": 1.11}, {"member": "Ge4Se3S (P-1)", "note": "It is (+1/−1) in each method.", "r²SCAN+rVV10": 1.1, "HSE06": 1.15, "DD-RSH-CAM": 1.12}, {"member": "Ge4SeS3 (P-1)", "note": "It is (+1/−1) in each method.", "r²SCAN+rVV10": 1.18, "HSE06": 1.21, "DD-RSH-CAM": 1.19}, {"member": "GeSe2 (I-42d)", "r²SCAN+rVV10": 1.13, "HSE06": 1.21, "DD-RSH-CAM": 1.44}, {"member": "GeO2 (P4_2/mnm)", "note": "None is counted, though there may be one, in each method."}, {"member": "GeO2 (P3_121)", "note": "It is (+1/−1) in each method.", "r²SCAN": 3.83, "HSE06": 3.85, "DD-RSH-CAM": 5.64}], "agreement": {"margin": 0.05, "all methods": {"on_each_member's_sign": {"agree": 5, "disagree": 0}, "on_each_pair's_order": {"agree": 6, "disagree": 0, "too_close_to_tell": 4}}, "DD-RSH-CAM against HSE06": {"on_each_member's_sign": {"agree": 5, "disagree": 0}, "on_each_pair's_order": {"agree": 8, "disagree": 0, "too_close_to_tell": 2}, "mean_difference": 0.39, "mean_absolute_difference_as_percent_of_the_mean_size": 24.4, "mean_absolute_difference_in_changes_between_members_as_percent_of_their_mean_size": 70.7}, "r²SCAN+rVV10 against HSE06": {"on_each_member's_sign": {"agree": 4, "disagree": 0}, "on_each_pair's_order": {"agree": 2, "disagree": 0, "too_close_to_tell": 4}, "mean_difference": -0.0475, "mean_absolute_difference_as_percent_of_the_mean_size": 4.0, "mean_absolute_difference_in_changes_between_members_as_percent_of_their_mean_size": 56.7}}}, {"quantity": "formation energy from the elements at 0 K, with the Fermi level in mid-gap, in eV", "methods_and_checks": ["The guest comes from its element at 0 K, and any atom that it replaces returns to its own, so no compound limits their chemical potentials. The Fermi level is in the middle of HSE06's gap, and each method has its own lowest charge there. The elements have r²SCAN's structures and magnetic orders in each method, but for weak moments and moves worth under 0.05 eV, and any change that r²SCAN found in a larger supercell is added in each. Unless it's noted otherwise, the r²SCAN and rev-vdW-DF2 values are VASP's, shifted by our DFT code's difference from it on single points in r²SCAN. The HSE06 value comes from the same code and supercells as its levels, with no dispersion forces. The rev-vdW-DF2 value comes from single points in VASP on r²SCAN's structures and spins, at each charge within 0.5 eV of the lowest in r²SCAN. HSE06's and rev-vdW-DF2's formation energies haven't been checked against measurements."], "members": [{"member": "Ge (Fd-3m)", "r²SCAN": 0.71, "HSE06": 0.66, "rev-vdW-DF2": 0.87}, {"member": "GeTe (R3m)", "r²SCAN+rVV10": 0.36, "HSE06": 0.44, "rev-vdW-DF2": 0.56}, {"member": "GeSi3 (P-4m2)", "r²SCAN": 0.66, "HSE06": 0.61, "rev-vdW-DF2": 0.8}, {"member": "GeSi (F-43m)", "r²SCAN": 0.82, "HSE06": 0.78, "rev-vdW-DF2": 0.98}, {"member": "GeSe (Pnma)", "r²SCAN+rVV10": 0.41, "HSE06": 0.42, "rev-vdW-DF2": 0.5}, {"member": "Ge4Se3S (P-1)", "r²SCAN+rVV10": 0.47, "HSE06": 0.48, "rev-vdW-DF2": 0.58}, {"member": "Ge4SeS3 (P-1)", "r²SCAN+rVV10": 0.59, "HSE06": 0.62, "rev-vdW-DF2": 0.71}, {"member": "GeSe2 (I-42d)", "r²SCAN+rVV10": 1.2, "HSE06": 1.42, "rev-vdW-DF2": 0.89}, {"member": "GeO2 (P4_2/mnm)", "r²SCAN": 0.88, "HSE06": 0.95, "rev-vdW-DF2": 1.17}, {"member": "GeO2 (P3_121)", "r²SCAN": 1.66, "HSE06": 1.9, "rev-vdW-DF2": 1.52}], "agreement": {"margin": 0.1, "all methods": {"on_each_member's_sign": {"agree": 10, "disagree": 0}, "on_each_pair's_order": {"agree": 34, "disagree": 1, "too_close_to_tell": 10}}, "rev-vdW-DF2 against HSE06": {"on_each_member's_sign": {"agree": 10, "disagree": 0}, "on_each_pair's_order": {"agree": 35, "disagree": 1, "too_close_to_tell": 9}, "mean_difference": 0.03, "mean_absolute_difference_as_percent_of_the_mean_size": 25.6, "mean_absolute_difference_in_changes_between_members_as_percent_of_their_mean_size": 51.1}, "r²SCAN against HSE06": {"on_each_member's_sign": {"agree": 5, "disagree": 0}, "on_each_pair's_order": {"agree": 8, "disagree": 0, "too_close_to_tell": 2}, "mean_difference": -0.034, "mean_absolute_difference_as_percent_of_the_mean_size": 9.2, "mean_absolute_difference_in_changes_between_members_as_percent_of_their_mean_size": 24.4}, "r²SCAN+rVV10 against HSE06": {"on_each_member's_sign": {"agree": 5, "disagree": 0}, "on_each_pair's_order": {"agree": 7, "disagree": 0, "too_close_to_tell": 3}, "mean_difference": -0.07, "mean_absolute_difference_as_percent_of_the_mean_size": 10.4, "mean_absolute_difference_in_changes_between_members_as_percent_of_their_mean_size": 22.5}}}]}